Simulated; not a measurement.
{"formula": "Ca6ZrSe8", "space_group": "Fm-3m", "property": "orbital make-up of the electronic states", "method": {"name": "r²SCAN+rVV10, with Löwdin's projections of the states", "program": "our DFT code", "known_error": "In our tests on 61 crystals, our DFT code and VASP agreed within 0.05 eV on a centre and 1 point on a share nine times in ten, but another choice of orbitals often changes a share by 10 to 60% of itself, and typically moves a centre by 0.1 eV, or by 0.3 for an early metal's d and 0.7 for a metal's p."}, "notes": ["Our DFT code projects the states on free atoms' orbitals, made orthogonal by Löwdin's method, and our own script averages over energy, so counts and shares are approximate.", "A shell's centre is the mean energy of the middle 80% of its filled states, over all its element's atoms, and its marks are the means around their 10% and 90% points. Its count includes its share of the bonds, so a formally empty shell has one too.", "Energies are from the valence-band top, and states are counted down to −17 eV. A shell may have gaps between its marks, so its centre is a mean and needn't be a level. Weight in a distant band can pull a mark far out, and the centre too.", "The shares of the highest filled and the lowest empty state are means over any states that are degenerate with them. Those within 0.3 eV can differ, since a flatter band nearby can outweigh that state.", "The rest of the states lies in shells that aren't named, such as most elements' outer s, or in no orbital, as between the atoms. Most metals' empty p shells aren't projected on, so their neighbours' counts and shares take in part of that weight.", "The empty d shell of Ca is projected on for the shares, and not for the counts.", "The d shell of Ca is wide enough to take in part of the neighbours' states, so its weight in the filled states can be too high.", "These states are calculated without spin–orbit coupling, which would split Se 4p.", "The remaining notes are on the crystal's structure and ground state.", "The gap in r²SCAN+rVV10 is typically 20 to 30% too narrow, by our tests."], "structure": {"cell": {"a": 11.72}, "sites": [["Ca", "24d", 0, 0.25, 0.25], ["Zr", "4a", 0, 0, 0], ["Se", "8c", 0.25, 0.25, 0.25], ["Se", "24e", 0.2331, 0, 0]], "relaxed_in": "r²SCAN+rVV10", "starting_structure": "a calculated one, made by putting other elements into a structure from the Materials Project or the Crystallography Open Database and relaxing it with the learned potential PET-OMat"}, "values": {"filled_shells": {"Zr 4d": {"electrons_per_atom": 2.5, "centre_eV": null, "lower_mark_eV": null, "upper_mark_eV": -1.6}, "Se 4p": {"electrons_per_atom": 5.2, "centre_eV": -1.68, "lower_mark_eV": -2.9, "upper_mark_eV": -0.7}}, "shares_within_0.3_eV_of_the_valence_band_top_percent": {"Se 4p": 94, "Ca 3d": 4, "the rest": 1}, "shares_within_0.3_eV_of_the_conduction_band_bottom_percent": {"Zr 4d": 64, "Ca 3d": 20, "Se 4p": 10, "the rest": 7}, "shares_of_the_highest_filled_state_percent": {"Se 4p": 99, "the rest": 1}, "shares_of_the_lowest_empty_state_percent": {"Zr 4d": 53, "Ca 3d": 33, "Se 4p": 7, "the rest": 6}}, "ground_state": {"method": "r²SCAN+rVV10", "program": "our DFT code", "energy_above_hull_meV_per_atom": 12, "magnetic_order": "none"}, "notes_on_the_results": {"notes": ["Part of Zr 4d lies far down, among the s bands, which pull its lower mark down to −8.2 eV, and can pull its centre too, which comes out at −2.47 eV, so neither is given as a value."]}, "run_times": {"this_property": ["Our DFT code, r²SCAN+rVV10 single point with density of states, 2 runs (15 atoms, 4×4×4 k-mesh, 8×8×8 k-mesh for the density of states): 17 to 20 s each on 16 vCPUs (AMD EPYC).", "Of these, the runs added for the analysis of the shells (methods run: r²SCAN+rVV10) used 5.3 vCPU-minutes.", "Of these, the runs added for the analysis of the band edges (methods run: r²SCAN+rVV10) used 4.5 vCPU-minutes.", "A calculation may also rest on runs that weren't added for it."]}}